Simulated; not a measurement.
{"formula": "Sr2Pt2Bi", "space_group": "C2/c", "property": "orbital make-up of the electronic states", "method": {"name": "r²SCAN+rVV10, with Löwdin's projections of the states", "program": "our DFT code", "known_error": "In our tests on 61 crystals, our DFT code and VASP agreed within 0.05 eV on a centre and 1 point on a share nine times in ten, but another choice of orbitals often changes a share by 10 to 60% of itself, and typically moves a centre by 0.1 eV, or by 0.3 for an early metal's d and 0.7 for a metal's p."}, "notes": ["Our DFT code projects the states on free atoms' orbitals, made orthogonal by Löwdin's method, and our own script averages over energy, so counts and shares are approximate.", "A shell's centre is the mean energy of the middle 80% of its filled states, over all its element's atoms, and its marks are the means around their 10% and 90% points. Its count includes its share of the bonds, so a formally empty shell has one too.", "Energies are from the Fermi level, and states are counted down to −12 eV, or −17 for Bi 6s and Bi 6p. A shell may have gaps between its marks, so its centre is a mean and needn't be a level. Weight in a distant band can pull a mark far out, and the centre too.", "Densities of states are of both spins, and are converged to about 5%, except beside narrow peaks and in dips. Those at the Fermi level are averaged over about 0.1 eV, so beside a steep edge they take in its tail.", "The rest of the states lies in shells that aren't named, such as most elements' outer s, or in no orbital, as between the atoms. Most metals' empty p shells aren't projected on, so their neighbours' counts and shares take in part of that weight.", "The empty d shell of Sr is projected on for the shares, and not for the counts.", "The d shell of Sr is wide enough to take in part of the neighbours' states, so its weight at the Fermi level can be too high.", "These states are calculated without spin–orbit coupling, which would split Bi 6p and Pt 5d."], "values": {"filled_shells": {"Pt 5d": {"electrons_per_atom": 9.3, "centre_eV": -2.95, "lower_mark_eV": -4.2, "upper_mark_eV": -1.6}, "Bi 6s": {"electrons_per_atom": 1.8, "centre_eV": -11.38, "lower_mark_eV": -11.7, "upper_mark_eV": -6.6}, "Bi 6p": {"electrons_per_atom": 4.0, "centre_eV": -3.04, "lower_mark_eV": -5.2, "upper_mark_eV": -0.4}}, "states_at_the_fermi_level_per_eV_per_atom": 0.48, "mean_states_per_eV_per_atom_in_ranges_from_the_fermi_level": {"−1.5 to 0 eV": 0.43, "−0.3 to 0 eV": 0.56, "0 to 0.3 eV": 0.38, "0 to 1.5 eV": 0.4}, "shares_at_the_fermi_level_percent": {"Pt 5d": 34, "Bi 6p": 28, "Sr 4d": 25, "Bi 6s": 1, "the rest": 12}, "states_at_the_fermi_level_per_eV_per_atom_of_its_element": {"Sr 4d": 0.3, "Pt 5d": 0.41, "Bi 6s": 0.019, "Bi 6p": 0.67}}, "structure": {"cell": {"a": 10.337, "b": 5.891, "c": 8.586, "beta": 104.16}, "sites": [["Sr", "8f", 0.1488, 0.1503, 0.1502], ["Pt", "8f", 0.1391, 0.368, 0.4883], ["Bi", "4e", 0, 0.6628, 0.25]], "relaxed_in": "r²SCAN+rVV10", "starting_structure": "a calculated one from the Alexandria database"}, "ground_state": {"method": "r²SCAN+rVV10", "program": "our DFT code", "energy_above_hull_meV_per_atom": 89, "magnetic_order": "none"}, "notes_on_the_results": {"notes": ["Within 1.5 eV of the Fermi level the density of states, per eV and atom and averaged over about 0.1 eV, is highest (0.66) at +0.90 eV. Within 1.5 eV of the Fermi level it is lowest (0.22) at −0.85 eV."]}, "run_times": {"this_property": ["Our DFT code, r²SCAN+rVV10 single point with density of states, 2 runs (10 atoms, 245 k-points, 1,352-point k-mesh for the density of states): 40 to 46 s each on 16 vCPUs (AMD EPYC).", "Of these, the runs added for the analysis of the shells (methods run: r²SCAN+rVV10) used 11 vCPU-minutes.", "Of these, the runs added for the analysis of the Fermi level (methods run: r²SCAN+rVV10) used 12 vCPU-minutes.", "A calculation may also rest on runs that weren't added for it."]}}